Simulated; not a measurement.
{"formula": "Y2C", "space_group": "R-3m", "property": "core-level shift in X-ray photoemission", "of": {"line": "Y 3d", "reference": "yttrium, in space group 194"}, "method": {"name": "r²SCAN without spin–orbit coupling, with a core electron lifted to the Fermi level on one atom in a supercell of 48 atoms, and the valence electrons relaxed (ΔSCF). Our own script subtracts the reference crystal's result", "program": "VASP 6.6.1", "known_error": "Our only tests on magnets were ten lines of Fe, Co, Ni, NiO, Co₃Sn₂S₂, CuBi₂O₄ and VN (to which r²SCAN gives moments), of which divalent Cu's lay 1.5 eV below the measured one, and the others from 0.7 below to 0.4 above, while in ionic oxides without moments most lines were about 1 eV too high."}, "notes": ["A positive shift is a higher binding energy than the reference's. The initial-state part is from the level's depth in the ground state, and the screening part is positive where the hole is screened less well than in the reference. Satellites, vibrations and surfaces are left out.", "The level's depth is from the crystal's own cell, and the screening part from two runs of the supercell with the same settings, with the hole and without. There the hole's atom is a species of its own, and the others may have softer PAW files.", "The reference was calculated at its measured structure."], "caution": "The crystal's structure or ground state is in some doubt; see the notes after the results.", "structure": {"cell": {"a": 3.609, "c": 18.311}, "sites": [["Y", "6c", 0, 0, 0.2601], ["C", "3a", 0, 0, 0]], "relaxed_in": "r²SCAN+rVV10", "starting_structure": "a measured one from the Crystallography Open Database"}, "values": {"binding_energy_from_the_fermi_level_eV": 155.53, "binding_energy_shift_eV": -0.27, "initial_state_part_eV": -0.66, "screening_part_eV": 0.39, "counted_from": "the Fermi level", "reference_counted_from": "the Fermi level"}, "ground_state": {"method": "r²SCAN+rVV10", "program": "our DFT code", "energy_above_hull_meV_per_atom": 0, "magnetic_order": "ferromagnetic"}, "notes_on_the_results": {"notes": ["The spins were started in the crystal's ferromagnetic order. The reference, yttrium, is calculated with no moments allowed, so any shift includes what the moments themselves do.", "The remaining notes are on the crystal's structure and ground state.", "Learned potentials relaxed some other structures of this formula and put them higher, and DFT didn't calculate them, so one may still be lower.", "DFT often gives a metal weak moments that the real one lacks, so this one's may not be real."]}, "run_times": {"this_property": ["VASP, r²SCAN ground state with its core levels, 2 runs: 54 s (2 atoms, 3,888 k-points) and 96 s (3 atoms, 2,916 k-points, spin-polarised) on 16 vCPUs.", "VASP, r²SCAN ΔSCF core-level binding energy from a ground state and a core-hole run, 2 runs (3×3×3 k-mesh): 9.4 min (36 atoms) and 23 min (48 atoms, spin-polarised) on 16 vCPUs (AMD EPYC).", "Together these used 9.2 vCPU-hours.", "Its runs, timed or not, include those on its reference."]}}